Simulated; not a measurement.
{"formula": "CuTe", "space_group": "Pmmn", "property": "sound speeds, the Debye temperature, and rough estimates of the thermal conductivity", "method": {"name": "Christoffel's equation for sound, starting from the crystal as relaxed in vdW-DF3-opt2", "program": "VASP 6.6.1", "run_in": "vdW-DF3-opt2", "by_quantity": ["Debye temperature, longitudinal speed of sound, transverse speed of sound: vdW-DF3-opt2, from the elastic constants"], "in_general": "The elastic constants, from strained cells in the ground state's own method, give the speeds and the Debye temperature. Cahill's model gives the conductivity of a glass, and Slack's formula a rough one for the crystal, with no scattering calculated and the anharmonicity guessed from Poisson's ratio. In our test on 51 measured crystals, with r²SCAN's elastic constants, Slack's was typically off by a factor of 2.6, either way. The ground state's own program gives the stresses. Our own scripts fit the elastic constants to them, and apply the published formulas."}, "values": {"longitudinal_sound_speed_of_a_polycrystal_in_km/s": 2.81, "shear_sound_speed_of_a_polycrystal_in_km/s": 1.59, "Debye_mean_of_the_sound_speeds_in_km/s": 1.74, "highest_sound_speed_in_any_direction_in_km/s": 3.52, "lowest_sound_speed_in_any_direction_in_km/s": 1.27, "acoustic_impedance_of_a_polycrystal_in_MRayl": 19.8, "Debye_temperature_from_the_elastic_constants_in_K": 183, "least_lattice_thermal_conductivity_at_300_K_by_Cahill's_model_in_W/(m_K)": 0.41, "lattice_thermal_conductivity_at_300_K_by_Slack's_formula_in_W/(m_K)": null}, "structure": {"origin_choice": 2, "cell": {"a": 3.209, "b": 3.992, "c": 7.03}, "sites": [["Cu", "2a", 0.25, 0.25, 0.0398], ["Te", "2b", 0.25, 0.75, 0.2775]], "relaxed_in": "vdW-DF3-opt2", "starting_structure": "a measured one from the Crystallography Open Database"}, "notes_on_the_results": {"notes": ["Sound, from the elastic constants by VASP's vdW-DF3-opt2: in a polycrystal 2.81 km/s lengthwise and 1.59 in shear, from a bulk modulus of 31.8 GPa, a shear modulus of 17.8 GPa and a density of 7.05 g/cm³. Its acoustic impedance is 19.8 MRayl.", "The three waves' speeds in km/s are 2.95, 1.76 and 1.27 along a; 3.52, 1.76 and 1.72 along b; 2.23, 1.72 and 1.27 along c. Over all directions they range from 1.27 to 3.52.", "Debye temperature: 183 K, from a mean speed of 1.74 km/s, which is over the single crystal's directions and weights the slowest waves most.", "Cahill's model gives 0.41 W/(m K) at 300 K for the conductivity that its lattice would have as a glass, which is roughly the least that it could have.", "In vdW-DF3-opt2 it is a metal, whose electrons carry and scatter heat, so Slack's estimate is left out."]}, "run_times": {"this_calculation": ["The learned potential PET-OMat, finite-difference Hessian to precondition DFT's relaxation, 6 runs (4 atoms): 6 to 7 s each on 4 vCPUs (AMD EPYC), summing to 41 s.", "VASP, vdW-DF3-opt2 relaxation in a fixed cell for the elastic constants, 6 runs (4 atoms, 4,807 k-points): from 14 min (3 steps) to 29 min (4 steps) on 16 vCPUs (Intel Xeon), summing to 1.8 h.", "Together these used 30 vCPU-hours."]}}